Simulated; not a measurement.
{"formula": "AgSnVO5", "space_group": "C2/c", "property": "surface energy and band edges", "of": {"face": "(1 1 -2)", "termination": "O, with O at 0.75 Å and AgVO at 1.56 Å beneath it as cut"}, "method": {"name": "r²SCAN on a slab, with HSE06 for the band edges that are marked so", "program": "dft", "known_error": "In our tests on ten faces, ionisation energies were on average 0.4 eV off in HSE06 and 0.8 in r²SCAN, and up to 1.1 and 1.7 too low (MgO), and seven faces' affinities 0.3 and 0.4 eV off on average, and up to 0.9 and 1.2; the surface energy is untested."}, "notes": ["The band edges are the crystal's own, and leave out the face's states in the gap.", "The cut isn't flat, but goes round some atoms.", "The cut breaks 6.3 Sn–O (1.98 to 2.10 Å) bonds per nm², besides 9.4 Ag–O (2.68 to 2.75 Å) contacts, for the two new faces together.", "The slab is bare and stoichiometric. A learned potential (PET-OMat) chose its cut and starting positions, from which r²SCAN relaxed it, with its middle held. A reconstruction may have been missed.", "The values leave out spin–orbit coupling.", "The remaining notes are on the crystal's structure and ground state.", "r²SCAN puts Cu's and Ag's filled d levels too high, so such a compound's gap is typically 0.8 to 1.5 eV too narrow, and can close."], "caution": "Some of these results are doubtful; see the notes after them.", "values": {"surface_energy_J_per_m2": 0.9, "ionisation_energy_eV": 7.47, "electron_affinity_eV": 5.84, "ionisation_energy_hse06_eV": 8.36, "electron_affinity_hse06_eV": 5.55, "gap_at_face_eV": 1.21, "filled_surface_states_above_valence_top_eV": 0.41, "tensile_surface_stress_averaged_over_directions_N_per_m": 0.7, "outer_atoms_move_out_from_slab_middle_A": {"O": 0.22}}, "structure": {"cell": {"a": 7.106, "b": 9.016, "c": 7.356, "beta": 113.69}, "sites": [["Ag", "4e", 0, 0.3307, 0.25], ["Sn", "4a", 0, 0, 0], ["V", "4e", 0, 0.6734, 0.25], ["O", "4e", 0, 0.0801, 0.25], ["O", "8f", 0.0937, 0.2123, 0.6206], ["O", "8f", 0.1925, 0.4366, 0.9112]], "relaxed_in": "r²SCAN", "starting_structure": "a calculated one from the Alexandria database", "slab": {"atoms": 96, "thickness_A": 20.3, "surface_cell": {"a": 5.74, "b": 11.18, "gamma": 83.7}}}, "ground_state": {"method": "r²SCAN", "program": "dft", "energy_above_hull_meV_per_atom": 33, "magnetic_order": "none"}, "notes_on_the_results": {"notes": ["Relaxing moves O atoms by up to 1.1 Å, so the values are of a face that has rearranged, and may no longer end as it was cut."]}, "run_times": {"this_property": ["The learned potential PET-OMat, first guess at the structure, which DFT may not use (16 atoms): 9 s on 4 vCPUs (AMD EPYC).", "The learned potential PET-OMat, screening and relaxations of candidate slabs, 3 runs (at most 128 atoms): from 3.1 min (1 face) to 21 min (14 faces) on 16 vCPUs, summing to 28 min.", "r²SCAN relaxation in a fixed cell, 8 runs (cell with vacuum): from 28 s (64 atoms, 6 k-points, 9 steps) to 91 s (64 atoms, 6 k-points, 10 steps) on 16 vCPUs, summing to 6.3 min.", "r²SCAN single point, 10 runs (cell with vacuum): from 9 s (64 atoms, 4 k-points) to 60 s (48 atoms, 12 k-points) on 16 vCPUs, summing to 4.2 min.", "r²SCAN single point, 3 runs (16 atoms): from 15 s (60 k-points) to 19 s (72 k-points) on 4 vCPUs (Intel Xeon), summing to 50 s.", "r²SCAN single point with band energies, 4 runs (cell with vacuum): from 37 s (64 atoms, 12 k-points, bands at 29 k-points) to 68 s (96 atoms, 8 k-points, bands at 22 k-points) on 16 vCPUs, summing to 3.5 min.", "r²SCAN single point with band energies, 2 runs (16 atoms, 45 k-points, bands at 1 k-point): 12 to 13 s each on 4 vCPUs (Intel Xeon).", "HSE06 single point with band energies (16 atoms, 45 k-points, bands at 2 k-points): 17 s on 16 vCPUs (AMD EPYC).", "HSE06 single point, 2 runs (64 atoms, cell with vacuum): 58 s (4 k-points) and 2.0 min (6 k-points) on 16 vCPUs (AMD EPYC).", "Together these used 12 vCPU-hours.", "These runs were for 4 cuts of its faces together."]}}